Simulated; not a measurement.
{"formula": "Cu2SiSeS2", "space_group": "Imm2", "property": "point defect", "of": {"defect": "N on S's site"}, "method": {"name": "HSE06 supercell at one k-point, with the atoms held where r²SCAN left them after a search in PBEsol, and corrected for its size", "program": "VASP 6.6.1, with our DFT code for the band gap and the permittivities, our DFT code for the step to the valence-band top, and pydefect 0.10.1 for the correction", "known_error": "Only two deep acceptors' levels were checked, which were 0.06 and 0.13 eV deeper than measured. Any check of this hybrid's levels against measurement, here or in the notes, used r²SCAN's step from the supercell's highest filled level to the valence-band top. None was repeated with the hybrid's own step, which is used here. That step is calculated in our DFT code, and is taken to be the same in VASP."}, "notes": ["Charges from +1 to −1 were calculated, in a supercell of 54 atoms whose images lie 11.1 Å apart. There, at one mean-value k-point, away from Γ, VASP relaxed six defect structures with PBEsol, and then, with r²SCAN, the best at each charge that the defect held. A relaxation stops, often at its first step in the second functional, once it is predicted to gain under 4 meV more in the first or 8 meV in the second, and that gain is counted. One that runs out of steps may have up to 50 meV left. The size correction (after Kumagai and Oba) uses a static permittivity of 9.8 to 12.5 by axis.", "Only the nearest neighbours are listed, so longer bonds may be left out.", "The remaining notes are on the crystal's structure and ground state.", "r²SCAN puts Cu's and Ag's filled d levels too high, so such a compound's gap is typically 0.6 to 1.1 eV too narrow, and can close."], "caution": "Some of these results are doubtful; see the notes after them.", "values": {"host_band_gap_eV": 1.26, "stable_charges": [0, -1], "transition_levels": [{"charges": "0/-1", "above_valence_band_eV": 0.29, "below_conduction_band_eV": 0.97}]}, "structure": {"cell": {"a": 3.745, "b": 11.056, "c": 5.371}, "sites": [["Cu", "4d", 0, 0.3252, 0], ["Si", "2a", 0, 0, 0.0602], ["Se", "2b", 0, 0.5, 0.2856], ["S", "4d", 0, 0.1631, 0.2632]], "relaxed_in": "r²SCAN", "starting_structure": "a calculated one, made by putting other elements into a structure from the Materials Project or the Crystallography Open Database and relaxing it with the learned potential PET-OMat"}, "ground_state": {"method": "r²SCAN", "program": "our DFT code", "energy_above_hull_meV_per_atom": 5, "magnetic_order": "none"}, "notes_on_the_results": {"notes": ["VASP then ran HSE06 on three of the defect's structures and on the perfect cell, with the atoms held. Those are the states that were stable in r²SCAN or might become so, and the hybrid hasn't tested any other charge. The valence-band top is the perfect cell's highest level, moved by HSE06's own step from its k-point to the true top, and the gap of 1.3 eV is HSE06's by our DFT code. The step from the perfect cell's highest filled level to the valence-band top is 0.32 eV, by two HSE06 runs in our DFT code on r²SCAN's structures: the perfect supercell at its one k-point, and the crystal's own cell on a k-mesh. Having only one k-point shifts that level, usually downwards through the exact exchange, and counting the step from it cancels that error.", "As the Fermi level rises through the gap, the defect's charge goes from 0 to −1. (0/−1) lies 0.29 eV above the valence-band top and 0.97 eV below the conduction-band bottom. No positive state was found to be stable in the gap (though the crossing (+1/0) lies only 0.42 eV inside the valence band).", "Counting from the valence-band top, the study from r²SCAN's energies, in the same gap, has (0/−1) at 0.74 eV. Not all of that study's levels are settled.", "At a charge of −1, it has 1 Si at 1.66 Å and 3 Cu at 1.94 to 1.99 Å, where S had 1 Si at 2.11 Å and 3 Cu at 2.27 Å. At a charge of 0, with one unpaired electron and 68% of the atoms' spin on three Cu and one N, it has 1 Si at 1.67 Å and 3 Cu at 1.93 to 1.97 Å, where S had 1 Si at 2.11 Å and 3 Cu at 2.27 Å, and lies 0.3 Å off the site.", "Another form of this crystal is 5 meV per atom lower, so this one may be unstable to a distortion that this supercell can't hold."]}, "run_times": {"this_property": ["Our DFT code, r²SCAN single point (6 atoms, 72 k-points): 6 s on 4 vCPUs (Intel Xeon 6975P-C).", "Our DFT code, HSE06 single point with band energies (6 atoms, 135 k-points, bands at 1 k-point): 36 s on 16 vCPUs (AMD EPYC).", "Our DFT code, r²SCAN single point with band energies (6 atoms, 243 k-points, bands at 4 k-points): 10 s on 4 vCPUs (AMD EPYC).", "Our DFT code, r²SCAN DFPT Γ-point phonons, permittivity and Born charges with their ground state (6 atoms, 320 k-points, further k-points of its own for the field's response): 2.4 min on 4 vCPUs (Intel Xeon 6975P-C).", "pydefect, finite-size charge corrections, 14 runs: 2 to 3 s each on 4 vCPUs, summing to 32 s.", "Our DFT code, HSE06 single point of the perfect supercell for the step to the valence-band top (54 atoms, 1 k-point): 14 s on 16 vCPUs (Intel Xeon).", "Our DFT code, HSE06 single point with band edges for the step to the valence-band top (6 atoms, 175 k-points): 29 s on 16 vCPUs (Intel Xeon).", "Its runs, timed or not, include those on the perfect crystal, and the semilocal search for the defect's structures."]}}